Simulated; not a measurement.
{"formula": "LaRhO3", "space_group": "Pnma", "property": "point defect", "of": {"defect": "La on Rh's site"}, "method": {"name": "r²SCAN supercell at one k-point, searched from several starting structures in PBEsol, corrected for its size, and set against HSE06's band edges", "program": "VASP 6.6.1, with our DFT code for the band edges and the permittivity, and pydefect 0.10.1 for the correction", "known_error": "This sort of defect wasn't checked systematically, but donors' levels deeper than 0.1 eV were 0.4 eV from measured ones on average, and anion vacancies' 0.6 eV, and localised holes were up to 0.8 eV too deep; formation energies were 0.5 eV off for Schottky and Frenkel pairs, nearly all in halides, and a like calculation of neutral oxygen vacancies was 0.8 eV off."}, "notes": ["Charges from +2 to −2 were calculated, in a supercell of 80 atoms whose images lie 11.0 Å apart. There, at one mean-value k-point, away from Γ, VASP relaxed 15 defect structures with PBEsol, and then, with r²SCAN, the best at each charge that the defect held. A relaxation stops, often at its first step in the second functional, once it is predicted to gain under 4 meV more in the first or 8 meV in the second, and that gain is counted. One that runs out of steps may have up to 50 meV left. The size correction (after Kumagai and Oba) uses a static permittivity of 21 to 22 by axis.", "Where La has a partly filled d or f shell, its levels are less sure, since r²SCAN misplaces such a shell.", "O₂ is taken as no richer than at 1000 K and 1 bar, and all else is at 0 K."], "caution": "Some of these results are doubtful; see the notes after them.", "structure": {"cell": {"a": 5.751, "b": 7.904, "c": 5.516}, "sites": [["La", "4c", 0.0616, 0.25, 0.4843], ["Rh", "4a", 0, 0, 0], ["O", "4c", 0.4759, 0.25, 0.5966], ["O", "8d", 0.2004, 0.5493, 0.6951]], "relaxed_in": "r²SCAN", "starting_structure": "a measured one from the Crystallography Open Database"}, "values": {"host_band_gap_eV": 2.13, "stable_charges": [1, 0], "transition_levels": [{"charges": "+1/0", "above_valence_band_eV": 0.29, "below_conduction_band_eV": 1.84}], "formation_energy_with_fermi_level_at_valence_band_top_eV": {"+1": 1.88, "0": 2.16}, "formation_energy_with_fermi_level_in_mid_gap_eV": 2.16, "growth_for_these_energies": {"favours_the_defect": "most", "chemical_potentials_from_elements_at_0_K_eV": {"La": -7.56, "Rh": -1.09}, "in_equilibrium_with": ["solid La₂O₃ from the Materials Project"]}, "opposite_growth": {"chemical_potentials_from_elements_at_0_K_eV": {"La": -7.48, "Rh": 0.0}, "in_equilibrium_with": ["solid Rh₂O₃ from the Materials Project"], "adds_to_formation_energy_eV": 1.01}, "unpaired_electrons": {"+1": 1, "0": 0}}, "ground_state": {"method": "r²SCAN", "program": "our DFT code", "energy_above_hull_meV_per_atom": 0, "magnetic_order": "none"}, "notes_on_the_results": {"notes": ["Aligned by the mean electrostatic potential, HSE06's valence-band top lies 1.00 eV below r²SCAN's, and its conduction-band bottom 0.32 eV above r²SCAN's, whose gap is 0.81 eV with the supercell's settings. Unless it is said below, a deep level stays put while those edges move, so its depth changes by that edge's shift.", "At the level (+1/0) the hole is localised on a single Rh (one with 6 O neighbours). Its energy is taken from the orbital that it empties, in the distorted cell with that orbital filled, since r²SCAN would spread it out, and moves with the valence-band top from r²SCAN to HSE06. In our tests holes that spread this far over their neighbours came out 0.2 to 0.3 eV too deep in a cell of the usual size.", "At a charge of 0, it has 6 O at 2.26 Å, where Rh had 6 O at 2.07 Å. At a charge of +1 the defect has the localised hole. 45% of its orbital is on one Rh. The Rh's 6 bonds to O, of 2.04 Å, shorten by 0.03 Å.", "The following capture's numbers are only for information, and aren't settled, since the carrier is loosely trapped, and in GaN such a one's emission came out 0.8 eV too low. At a charge of +1 the defect can capture an electron from the conduction-band bottom, which frees 1.85 eV. The atoms then move, by 1.5 amu^½ Å in mass-weighted distance, and give 0.25 eV to phonons, so the emission peaks at 1.59 eV. Of that relaxation, 0.11 eV is the correction for the cell's size, mostly for the ions' polarisation beyond it. The motion and its forces are only those within the cell. By the forces that set off that motion, the phonons' mean energy is 55 meV, and so the Huang–Rhys factor is 4.6. That makes the band 0.28 eV wide at half its height in the cold, and 0.31 eV at 300 K. The two states' parabolas cross 2.5 eV up, which is the classical barrier to capture without light. Any error in HSE06's gap passes into these energies.", "At a charge of +1 the hole is no deeper than so loose a carrier can come out too deep, so it may not be localised at all. An electron that might trap itself beside it wasn't sought. Only the nearest neighbours are listed, so longer bonds may be left out.", "The remaining notes are on the crystal's structure and ground state.", "Learned potentials relaxed some other structures of this formula and put them higher, and DFT didn't calculate them, so one may still be lower.", "In our tests on compounds of Rh, Ir, Pd, Pt or Au with oxygen or a halogen, so narrow a gap in r²SCAN was typically 45 to 65% narrower than HSE06's, which may itself be too wide."]}, "run_times": {"this_property": ["Our DFT code, r²SCAN single point (20 atoms, 36 k-points): 9 s on 4 vCPUs (AMD EPYC).", "Our DFT code, HSE06 single point with band energies (20 atoms, 64 k-points, bands at 1 k-point): 3.4 min on 16 vCPUs (AMD EPYC).", "Our DFT code, r²SCAN single point with band energies (20 atoms, 90 k-points, bands at 4 k-points): 16 s on 4 vCPUs (AMD EPYC).", "Our DFT code, r²SCAN DFPT Γ-point phonons, permittivity and Born charges with their ground state (20 atoms, 96 k-points, further k-points of its own for the field's response): 2.0 min on 16 vCPUs (AMD EPYC).", "pydefect, finite-size charge corrections, 14 runs: 2 to 4 s each on 4 vCPUs (AMD EPYC), summing to 34 s.", "Its runs, timed or not, include those on the perfect crystal, and any on an element, but not those behind its hull of competing phases."]}}